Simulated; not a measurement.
{"material": "amorphous Ta₀.₆Ti₀.₄O₁.₆₇N₀.₄₂ on GaN", "family": "amorphous insulators on GaN and silicon carbide", "design": {"channel": "GaN", "host": "Ta", "guest": "Ti", "share": 0.4, "nitrogen": 0.2}, "what": "one periodic stack of amorphous Ta₀.₆Ti₀.₄O₁.₆₇N₀.₄₂ and GaN(0001), with two interfaces", "formula": "Ga120Ta21Ti14H18N137O64", "method": "Quenched from the melt with the learned potential PET-MAD, and partly relaxed in r²SCAN with the channel's inner planes held. The barriers use this stack's line-up, HSE06 edges for the channel, and dielectric-dependent PBE0 edges for the vibrating glass. The channel is two mirrored halves, whose backs are capped with hydrogen and face each other across a gap.", "check_against_measurements": {"summary": "Barriers for holes were compared with 18 photoemission values from three groups, mostly of simple oxides on GaN. A change of insulator within one group's values was 0.63 eV off, against 1.03 eV for predicting no change, but among the metal oxides alone it was hardly better than predicting no change. Barriers for electrons failed the same check (1.6 eV off, no better than no change), and oxynitrides, the interface's own dipole and the other properties are unchecked.", "properties": {"barrier for holes": {"bar": "missed, with an error in a change of 0.63 eV, where 0.5 was allowed and predicting no change gives 1.03", "least_change_taken_as_resolved": "0.65 eV"}}, "failed": {"barrier for electrons": "an error in a change of 1.63 eV, against a bar of 0.50 and 1.60 for predicting no change"}}, "known_limit": "Against 12 measured cases on GaN and SiC, ten of this method's conduction edges were within about 0.8 eV, as often high as low. MgO's was about 3 eV too low, and that of an oxide of Al and Ti 1.5 eV too high. So a change in the barrier for electrons between insulators was no better than predicting none.", "caveats": ["By our own rule, a cell is partly crystallised if its cations' strongest Bragg peak is over half a perfect crystal's. Glassy ones have 0.15 to 0.4 of it, and some lie between.", "The hybrid's gaps of these glasses can miss those of real films by about 2 eV either way. Silica's is 9.9 eV against a measured 8.9 (Afanas'ev and Stesmans, 2000), and MgO's barriers on GaN are 2.3 eV for holes and 0.1 for electrons, against a measured 1.2 and 2.8 (Supardan and colleagues, 2019)."], "against_photoemission": "This very pair wasn't compared. In the check's Ta₂O₅ on GaN, the insulator's conduction edge over the channel's valence edge is 0.78 eV above one group's measured value, and the barrier for holes is 0.44 eV above one group's measured value. Nitrogen moves the valence edge, and this design may miss by another amount.", "quench_ps": 13.8, "partly_crystallised": false, "strongest_bragg_peak_of_the_cations": 0.28, "barriers_ev": {"electrons": 0.607, "holes": 0.345}, "r2scan_gap_at_one_k_point_ev": 1.925, "largest_force_left_ev_angstrom": 0.104, "structure_from_learned_potential": {"lattice_angstrom": [[9.567, 5.524, 0.0], [-9.567, 5.524, 0.0], [0.0, 0.0, 46.197]], "sites_fractional": [["Ga", 0.9999, 0.4986, 0.607], ["Ga", 0.1662, 0.8309, 0.6074], ["Ga", 0.9963, 0.0003, 0.6097], ["Ga", 0.1631, 0.3311, 0.6061], ["Ga", 0.3321, 0.6647, 0.6075], ["Ga", 0.3255, 0.1627, 0.6078], ["Ga", 0.4957, 0.4982, 0.6044], ["Ga", 0.6665, 0.835, 0.6064], ["Ga", 0.4965, 0.9963, 0.607], ["Ga", 0.6616, 0.3341, 0.6092], ["Ga", 0.8304, 0.6671, 0.6081], ["Ga", 0.8325, 0.1672, 0.607], ["N", 0.1659, 0.6645, 0.5929], ["N", 0.3308, 0.9989, 0.5937], ["N", 0.1608, 0.1637, 0.5931], ["N", 0.3295, 0.4981, 0.5926], ["N", 0.4978, 0.8303, 0.5932], ["N", 0.4948, 0.3289, 0.5937], ["N", 0.6648, 0.6663, 0.5931], ["N", 0.8332, 0.0017, 0.5931], ["N", 0.6638, 0.1682, 0.5951], ["N", 0.8311, 0.4993, 0.5949], ["N", 0.9979, 0.8334, 0.5953], ["N", 0.9977, 0.3328, 0.5928], ["Ga", 0.1668, 0.6663, 0.5511], ["Ga", 0.3328, 0.9998, 0.5514], ["Ga", 0.1655, 0.1659, 0.5513], ["Ga", 0.3324, 0.4999, 0.5507], ["Ga", 0.4996, 0.8325, 0.5511], ["Ga", 0.4992, 0.3319, 0.5512], ["Ga", 0.667, 0.6672, 0.5509], ["Ga", 0.8343, 0.0007, 0.5512], ["Ga", 0.6665, 0.1672, 0.5518], ["Ga", 0.8331, 0.4999, 0.5518], ["Ga", 0.9998, 0.8339, 0.552], ["Ga", 0.9999, 0.3333, 0.5509], ["N", 0.0, 0.5, 0.5373], ["N", 0.1667, 0.8333, 0.5373], ["N", 0.0, 0.0, 0.5373], ["N", 0.1667, 0.3333, 0.5373], ["N", 0.3333, 0.6667, 0.5373], ["N", 0.3333, 0.1667, 0.5373], ["N", 0.5, 0.5, 0.5373], ["N", 0.6667, 0.8333, 0.5373], ["N", 0.5, 0.0, 0.5373], ["N", 0.6667, 0.3333, 0.5373], ["N", 0.8333, 0.6667, 0.5373], ["N", 0.8333, 0.1667, 0.5373], ["Ga", 0.0, 0.5, 0.4949], ["Ga", 0.1667, 0.8333, 0.4949], ["Ga", 0.0, 0.0, 0.4949], ["Ga", 0.1667, 0.3333, 0.4949], ["Ga", 0.3333, 0.6667, 0.4949], ["Ga", 0.3333, 0.1667, 0.4949], ["Ga", 0.5, 0.5, 0.4949], ["Ga", 0.6667, 0.8333, 0.4949], ["Ga", 0.5, 0.0, 0.4949], ["Ga", 0.6667, 0.3333, 0.4949], ["Ga", 0.8333, 0.6667, 0.4949], ["Ga", 0.8333, 0.1667, 0.4949], ["N", 0.1667, 0.6667, 0.4811], ["N", 0.3333, 1.0, 0.4811], ["N", 0.1667, 0.1667, 0.4811], ["N", 0.3333, 0.5, 0.4811], ["N", 0.5, 0.8333, 0.4811], ["N", 0.5, 0.3333, 0.4811], ["N", 0.6667, 0.6667, 0.4811], ["N", 0.8333, 1.0, 0.4811], ["N", 0.6667, 0.1667, 0.4811], ["N", 0.8333, 0.5, 0.4811], ["N", 0.0, 0.8333, 0.4811], ["N", 1.0, 0.3333, 0.4811], ["Ga", 0.1667, 0.6667, 0.4387], ["Ga", 0.3333, 1.0, 0.4387], ["Ga", 0.1667, 0.1667, 0.4387], ["Ga", 0.3333, 0.5, 0.4387], ["Ga", 0.5, 0.8333, 0.4387], ["Ga", 0.5, 0.3333, 0.4387], ["Ga", 0.6667, 0.6667, 0.4387], ["Ga", 0.8333, 1.0, 0.4387], ["Ga", 0.6667, 0.1667, 0.4387], ["Ga", 0.8333, 0.5, 0.4387], ["Ga", 0.0, 0.8333, 0.4387], ["Ga", 1.0, 0.3333, 0.4387], ["N", 0.0, 0.5, 0.4248], ["N", 0.1667, 0.8333, 0.4248], ["N", 0.0, 0.0, 0.4248], ["N", 0.1667, 0.3333, 0.4248], ["N", 0.3333, 0.6667, 0.4248], ["N", 0.3333, 0.1667, 0.4248], ["N", 0.5, 0.5, 0.4248], ["N", 0.6667, 0.8333, 0.4248], ["N", 0.5, 0.0, 0.4248], ["N", 0.6667, 0.3333, 0.4248], ["N", 0.8333, 0.6667, 0.4248], ["N", 0.8333, 0.1667, 0.4248], ["Ga", 0.0, 0.5, 0.3825], ["Ga", 0.1667, 0.8333, 0.3825], ["Ga", 0.0, 0.0, 0.3825], ["Ga", 0.1667, 0.3333, 0.3825], ["Ga", 0.3333, 0.6667, 0.3825], ["Ga", 0.3333, 0.1667, 0.3825], ["Ga", 0.5, 0.5, 0.3825], ["Ga", 0.6667, 0.8333, 0.3825], ["Ga", 0.5, 0.0, 0.3825], ["Ga", 0.6667, 0.3333, 0.3825], ["Ga", 0.8333, 0.6667, 0.3825], ["Ga", 0.8333, 0.1667, 0.3825], ["N", 0.1667, 0.6667, 0.3686], ["N", 0.3333, 1.0, 0.3686], ["N", 0.1667, 0.1667, 0.3686], ["N", 0.3333, 0.5, 0.3686], ["N", 0.5, 0.8333, 0.3686], ["N", 0.5, 0.3333, 0.3686], ["N", 0.6667, 0.6667, 0.3686], ["N", 0.8333, 1.0, 0.3686], ["N", 0.6667, 0.1667, 0.3686], ["N", 0.8333, 0.5, 0.3686], ["N", 0.0, 0.8333, 0.3686], ["N", 1.0, 0.3333, 0.3686], ["H", 0.3333, 1.0, 0.3465], ["H", 0.1667, 0.1667, 0.3465], ["H", 0.3333, 0.5, 0.3465], ["H", 0.5, 0.8333, 0.3465], ["H", 0.6667, 0.6667, 0.3465], ["H", 0.6667, 0.1667, 0.3465], ["H", 0.8333, 0.5, 0.3465], ["H", 0.0, 0.8333, 0.3465], ["H", 1.0, 0.3333, 0.3465], ["Ga", 0.0026, 0.501, 0.9993], ["Ga", 0.1694, 0.8344, 0.0015], ["Ga", 0.0022, 0.0023, 0.0009], ["Ga", 0.1699, 0.3365, 0.9995], ["Ga", 0.3368, 0.6687, 0.9997], ["Ga", 0.3354, 0.1694, 0.0012], ["Ga", 0.5031, 0.5027, 0.9997], ["Ga", 0.6705, 0.8374, 0.0014], ["Ga", 0.5055, 0.004, 0.0005], ["Ga", 0.6683, 0.3348, 0.0008], ["Ga", 0.8332, 0.6687, 0.0013], ["Ga", 0.8382, 0.1698, 0.0005], ["N", 0.169, 0.6664, 0.0145], ["N", 0.337, 0.0026, 0.0137], ["N", 0.1687, 0.1695, 0.0138], ["N", 0.3371, 0.5021, 0.0139], ["N", 0.5017, 0.8354, 0.0138], ["N", 0.5032, 0.3374, 0.0143], ["N", 0.6662, 0.6685, 0.0145], ["N", 0.8365, 0.0041, 0.0149], ["N", 0.6724, 0.171, 0.0144], ["N", 0.836, 0.5021, 0.0133], ["N", 0.0017, 0.8348, 0.0138], ["N", 0.003, 0.3356, 0.014], ["Ga", 0.167, 0.6659, 0.0563], ["Ga", 0.3341, 0.0004, 0.0562], ["Ga", 0.1669, 0.1675, 0.0562], ["Ga", 0.3339, 0.5003, 0.056], ["Ga", 0.4999, 0.8333, 0.0561], ["Ga", 0.5007, 0.3344, 0.0563], ["Ga", 0.666, 0.6665, 0.0565], ["Ga", 0.8338, 0.0009, 0.0566], ["Ga", 0.6678, 0.1673, 0.0564], ["Ga", 0.8341, 0.5001, 0.056], ["Ga", 0.0002, 0.8336, 0.0563], ["Ga", 0.0006, 0.3337, 0.0561], ["N", 0.0, 0.5, 0.0701], ["N", 0.1667, 0.8333, 0.0701], ["N", 0.0, 0.0, 0.0701], ["N", 0.1667, 0.3333, 0.0701], ["N", 0.3333, 0.6667, 0.0701], ["N", 0.3333, 0.1667, 0.0701], ["N", 0.5, 0.5, 0.0701], ["N", 0.6667, 0.8333, 0.0701], ["N", 0.5, 0.0, 0.0701], ["N", 0.6667, 0.3333, 0.0701], ["N", 0.8333, 0.6667, 0.0701], ["N", 0.8333, 0.1667, 0.0701], ["Ga", 0.0, 0.5, 0.1124], ["Ga", 0.1667, 0.8333, 0.1124], ["Ga", 0.0, 0.0, 0.1124], ["Ga", 0.1667, 0.3333, 0.1124], ["Ga", 0.3333, 0.6667, 0.1124], ["Ga", 0.3333, 0.1667, 0.1124], ["Ga", 0.5, 0.5, 0.1124], ["Ga", 0.6667, 0.8333, 0.1124], ["Ga", 0.5, 0.0, 0.1124], ["Ga", 0.6667, 0.3333, 0.1124], ["Ga", 0.8333, 0.6667, 0.1124], ["Ga", 0.8333, 0.1667, 0.1124], ["N", 0.1667, 0.6667, 0.1263], ["N", 0.3333, 1.0, 0.1263], ["N", 0.1667, 0.1667, 0.1263], ["N", 0.3333, 0.5, 0.1263], ["N", 0.5, 0.8333, 0.1263], ["N", 0.5, 0.3333, 0.1263], ["N", 0.6667, 0.6667, 0.1263], ["N", 0.8333, 1.0, 0.1263], ["N", 0.6667, 0.1667, 0.1263], ["N", 0.8333, 0.5, 0.1263], ["N", 0.0, 0.8333, 0.1263], ["N", 1.0, 0.3333, 0.1263], ["Ga", 0.1667, 0.6667, 0.1687], ["Ga", 0.3333, 1.0, 0.1687], ["Ga", 0.1667, 0.1667, 0.1687], ["Ga", 0.3333, 0.5, 0.1687], ["Ga", 0.5, 0.8333, 0.1687], ["Ga", 0.5, 0.3333, 0.1687], ["Ga", 0.6667, 0.6667, 0.1687], ["Ga", 0.8333, 1.0, 0.1687], ["Ga", 0.6667, 0.1667, 0.1687], ["Ga", 0.8333, 0.5, 0.1687], ["Ga", 0.0, 0.8333, 0.1687], ["Ga", 1.0, 0.3333, 0.1687], ["N", 0.0, 0.5, 0.1825], ["N", 0.1667, 0.8333, 0.1825], ["N", 0.0, 0.0, 0.1825], ["N", 0.1667, 0.3333, 0.1825], ["N", 0.3333, 0.6667, 0.1825], ["N", 0.3333, 0.1667, 0.1825], ["N", 0.5, 0.5, 0.1825], ["N", 0.6667, 0.8333, 0.1825], ["N", 0.5, 0.0, 0.1825], ["N", 0.6667, 0.3333, 0.1825], ["N", 0.8333, 0.6667, 0.1825], ["N", 0.8333, 0.1667, 0.1825], ["Ga", 0.0, 0.5, 0.2249], ["Ga", 0.1667, 0.8333, 0.2249], ["Ga", 0.0, 0.0, 0.2249], ["Ga", 0.1667, 0.3333, 0.2249], ["Ga", 0.3333, 0.6667, 0.2249], ["Ga", 0.3333, 0.1667, 0.2249], ["Ga", 0.5, 0.5, 0.2249], ["Ga", 0.6667, 0.8333, 0.2249], ["Ga", 0.5, 0.0, 0.2249], ["Ga", 0.6667, 0.3333, 0.2249], ["Ga", 0.8333, 0.6667, 0.2249], ["Ga", 0.8333, 0.1667, 0.2249], ["N", 0.1667, 0.6667, 0.2387], ["N", 0.3333, 1.0, 0.2387], ["N", 0.1667, 0.1667, 0.2387], ["N", 0.3333, 0.5, 0.2387], ["N", 0.5, 0.8333, 0.2387], ["N", 0.5, 0.3333, 0.2387], ["N", 0.6667, 0.6667, 0.2387], ["N", 0.8333, 1.0, 0.2387], ["N", 0.6667, 0.1667, 0.2387], ["N", 0.8333, 0.5, 0.2387], ["N", 0.0, 0.8333, 0.2387], ["N", 1.0, 0.3333, 0.2387], ["H", 0.3333, 1.0, 0.2608], ["H", 0.1667, 0.1667, 0.2608], ["H", 0.3333, 0.5, 0.2608], ["H", 0.5, 0.8333, 0.2608], ["H", 0.6667, 0.6667, 0.2608], ["H", 0.6667, 0.1667, 0.2608], ["H", 0.8333, 0.5, 0.2608], ["H", 0.0, 0.8333, 0.2608], ["H", 1.0, 0.3333, 0.2608], ["O", 0.3405, 0.3355, 0.9121], ["O", 0.7218, 0.2176, 0.823], ["O", 0.1641, 0.7898, 0.6461], ["Ti", 0.1558, 0.6548, 0.6674], ["Ta", 0.1784, 0.1526, 0.8932], ["Ti", 0.471, 0.4026, 0.8743], ["N", 0.2868, 0.425, 0.8044], ["N", 0.5018, 0.5609, 0.7013], ["Ta", 0.1841, 0.7222, 0.7304], ["O", 0.4847, 0.9676, 0.6459], ["N", 0.4461, 0.8657, 0.8887], ["N", 0.5201, 0.3096, 0.8029], ["Ta", 0.347, 0.0621, 0.7267], ["Ta", 0.8431, 0.6948, 0.7852], ["N", 0.2029, 0.7755, 0.8498], ["N", 0.6224, 0.3629, 0.8636], ["O", 0.3218, 0.6383, 0.6478], ["Ti", 0.4896, 0.5503, 0.8054], ["O", 0.4484, 0.9738, 0.7481], ["N", 0.1763, 0.502, 0.9113], ["O", 0.4998, 0.5003, 0.9579], ["O", 0.1295, 0.4022, 0.8625], ["O", 0.7732, 0.8309, 0.6994], ["N", 0.0353, 0.5321, 0.7467], ["Ta", 0.3072, 0.9126, 0.8781], ["O", 0.9961, 0.1646, 0.6912], ["O", 0.236, 0.0242, 0.9015], ["Ta", 0.1234, 0.5749, 0.8673], ["Ta", 0.9904, 0.315, 0.674], ["Ta", 0.4872, 0.8597, 0.7725], ["O", 0.7942, 0.6525, 0.6482], ["O", 0.9879, 0.0097, 0.6502], ["O", 0.1724, 0.4867, 0.6896], ["O", 0.6464, 0.3174, 0.9604], ["N", 0.0173, 0.4981, 0.958], ["O", 0.8554, 0.1774, 0.9586], ["Ta", 0.332, 0.5065, 0.936], ["Ti", 0.5948, 0.3722, 0.7671], ["Ta", 0.6512, 0.5136, 0.6687], ["N", 0.2783, 0.6912, 0.7684], ["O", 0.4654, 0.0872, 0.6963], ["O", 0.988, 0.0076, 0.9613], ["Ti", 0.7742, 0.4421, 0.8931], ["O", 0.037, 0.7399, 0.7952], ["Ta", 0.0204, 0.3449, 0.9332], ["N", 0.9883, 0.3187, 0.7862], ["O", 0.5302, 0.6641, 0.9122], ["N", 0.0362, 0.6525, 0.6995], ["O", 0.8435, 0.6221, 0.9074], ["O", 0.5315, 0.5117, 0.7611], ["N", 0.4278, 0.2498, 0.7425], ["O", 0.1724, 0.8112, 0.9622], ["O", 0.5292, 0.1838, 0.9157], ["Ti", 0.8088, 0.9706, 0.6727], ["O", 0.1975, 0.0443, 0.7032], ["O", 0.3505, 0.1895, 0.9616], ["O", 0.4851, 0.4991, 0.6452], ["Ti", 0.6575, 0.1592, 0.9361], ["O", 0.9642, 0.1541, 0.8307], ["O", 0.2409, 0.4177, 0.7439], ["O", 0.5518, 0.7897, 0.7403], ["O", 0.0189, 0.4897, 0.6472], ["O", 0.6016, 0.4608, 0.9105], ["Ti", 0.8452, 0.9921, 0.9413], ["O", 0.1672, 0.3331, 0.6468], ["Ta", 0.1998, 0.7394, 0.8067], ["O", 0.8293, 0.3298, 0.9144], ["Ti", 0.1491, 0.4839, 0.7663], ["Ta", 0.3335, 0.4849, 0.6719], ["O", 0.2957, 0.2467, 0.8618], ["O", 0.8573, 0.1868, 0.6468], ["O", 0.6956, 0.862, 0.6454], ["O", 0.5513, 0.035, 0.9619], ["Ti", 0.6543, 0.7204, 0.7267], ["Ti", 0.8929, 0.5042, 0.7193], ["O", 0.7029, 0.024, 0.9154], ["O", 0.5088, 0.7139, 0.7986], ["O", 0.7952, 0.8425, 0.9128], ["O", 0.7012, 0.861, 0.9621], ["Ta", 0.7112, 0.6539, 0.9281], ["O", 0.6877, 0.0091, 0.7823], ["N", 0.2893, 0.3127, 0.6929], ["O", 0.9349, 0.5051, 0.8697], ["O", 0.693, 0.6035, 0.8093], ["O", 0.1639, 0.7262, 0.9022], ["O", 0.7073, 0.8927, 0.8591], ["O", 0.188, 0.8819, 0.7441], ["O", 0.393, 0.8939, 0.805], ["Ta", 0.5604, 0.2272, 0.8338], ["O", 0.6739, 0.0038, 0.6909], ["O", 0.7961, 0.5325, 0.7624], ["N", 0.3341, 0.6612, 0.9579], ["O", 0.7914, 0.7746, 0.7562], ["O", 0.4885, 0.5291, 0.8502], ["Ta", 0.171, 0.6672, 0.9413], ["O", 0.7007, 0.2696, 0.762], ["Ti", 0.4967, 0.9488, 0.6827], ["Ta", 0.891, 0.9735, 0.8423], ["Ta", 0.3851, 0.3982, 0.7286], ["O", 0.0337, 0.1821, 0.9132], ["O", 0.6426, 0.3642, 0.6491], ["Ta", 0.1141, 0.3596, 0.8215], ["O", 0.7247, 0.508, 0.7052], ["O", 0.3196, 0.7804, 0.6989], ["O", 0.7965, 0.6613, 0.9623], ["O", 0.2805, 0.1398, 0.6464], ["O", 0.9036, 0.8715, 0.8132], ["O", 0.026, 0.0064, 0.8699], ["O", 0.4128, 0.0651, 0.8525], ["Ta", 0.6043, 0.8528, 0.8946], ["Ta", 0.7875, 0.2045, 0.7858], ["N", 0.1333, 0.5526, 0.8218], ["Ti", 0.1615, 0.1322, 0.673], ["Ti", 0.4898, 0.2984, 0.939], ["N", 0.1777, 0.3637, 0.9584], ["O", 0.8822, 0.3526, 0.7001]]}, "structure_after_r2scan": {"lattice_angstrom": [[9.567, 5.524, 0.0], [-9.567, 5.524, 0.0], [0.0, 0.0, 46.197]], "sites_fractional": [["Ga", 0.0023, 0.4986, 0.607], ["Ga", 0.1675, 0.8304, 0.6073], ["Ga", 0.9983, 0.0008, 0.6094], ["Ga", 0.1651, 0.331, 0.6064], ["Ga", 0.3339, 0.6643, 0.6073], ["Ga", 0.3274, 0.1628, 0.6075], ["Ga", 0.4975, 0.4986, 0.6045], ["Ga", 0.6686, 0.8357, 0.6065], ["Ga", 0.4981, 0.9961, 0.6074], ["Ga", 0.6634, 0.3341, 0.609], ["Ga", 0.8316, 0.6668, 0.6078], ["Ga", 0.8346, 0.1674, 0.607], ["N", 0.1677, 0.6643, 0.5927], ["N", 0.3327, 0.9986, 0.5937], ["N", 0.1627, 0.164, 0.593], ["N", 0.3312, 0.4977, 0.5925], ["N", 0.4995, 0.8306, 0.5932], ["N", 0.4967, 0.3295, 0.5936], ["N", 0.6662, 0.6667, 0.593], ["N", 0.8351, 0.0021, 0.5929], ["N", 0.6654, 0.1679, 0.5951], ["N", 0.8331, 0.4992, 0.5948], ["N", 0.9995, 0.8333, 0.5951], ["N", 1.0, 0.3328, 0.5926], ["Ga", 0.167, 0.6663, 0.5511], ["Ga", 0.3332, 0.9998, 0.5515], ["Ga", 0.1657, 0.166, 0.5513], ["Ga", 0.3325, 0.4998, 0.5507], ["Ga", 0.4998, 0.8327, 0.5512], ["Ga", 0.4994, 0.332, 0.5513], ["Ga", 0.6671, 0.6673, 0.5509], ["Ga", 0.8345, 0.0007, 0.5512], ["Ga", 0.6666, 0.1671, 0.5519], ["Ga", 0.8334, 0.4999, 0.5518], ["Ga", 0.0, 0.8339, 0.552], ["Ga", 0.0002, 0.3333, 0.5509], ["N", 0.0, 0.5, 0.5373], ["N", 0.1667, 0.8333, 0.5373], ["N", 0.0, 0.0, 0.5373], ["N", 0.1667, 0.3333, 0.5373], ["N", 0.3333, 0.6667, 0.5373], ["N", 0.3333, 0.1667, 0.5373], ["N", 0.5, 0.5, 0.5373], ["N", 0.6667, 0.8333, 0.5373], ["N", 0.5, 0.0, 0.5373], ["N", 0.6667, 0.3333, 0.5373], ["N", 0.8333, 0.6667, 0.5373], ["N", 0.8333, 0.1667, 0.5373], ["Ga", 0.0, 0.5, 0.4949], ["Ga", 0.1667, 0.8333, 0.4949], ["Ga", 0.0, 0.0, 0.4949], ["Ga", 0.1667, 0.3333, 0.4949], ["Ga", 0.3333, 0.6667, 0.4949], ["Ga", 0.3333, 0.1667, 0.4949], ["Ga", 0.5, 0.5, 0.4949], ["Ga", 0.6667, 0.8333, 0.4949], ["Ga", 0.5, 0.0, 0.4949], ["Ga", 0.6667, 0.3333, 0.4949], ["Ga", 0.8333, 0.6667, 0.4949], ["Ga", 0.8333, 0.1667, 0.4949], ["N", 0.1667, 0.6667, 0.4811], ["N", 0.3333, 1.0, 0.4811], ["N", 0.1667, 0.1667, 0.4811], ["N", 0.3333, 0.5, 0.4811], ["N", 0.5, 0.8333, 0.4811], ["N", 0.5, 0.3333, 0.4811], ["N", 0.6667, 0.6667, 0.4811], ["N", 0.8333, 1.0, 0.4811], ["N", 0.6667, 0.1667, 0.4811], ["N", 0.8333, 0.5, 0.4811], ["N", 0.0, 0.8333, 0.4811], ["N", 1.0, 0.3333, 0.4811], ["Ga", 0.1667, 0.6667, 0.4387], ["Ga", 0.3333, 1.0, 0.4387], ["Ga", 0.1667, 0.1667, 0.4387], ["Ga", 0.3333, 0.5, 0.4387], ["Ga", 0.5, 0.8333, 0.4387], ["Ga", 0.5, 0.3333, 0.4387], ["Ga", 0.6667, 0.6667, 0.4387], ["Ga", 0.8333, 1.0, 0.4387], ["Ga", 0.6667, 0.1667, 0.4387], ["Ga", 0.8333, 0.5, 0.4387], ["Ga", 0.0, 0.8333, 0.4387], ["Ga", 1.0, 0.3333, 0.4387], ["N", 0.0, 0.5, 0.4248], ["N", 0.1667, 0.8333, 0.4248], ["N", 0.0, 0.0, 0.4248], ["N", 0.1667, 0.3333, 0.4248], ["N", 0.3333, 0.6667, 0.4248], ["N", 0.3333, 0.1667, 0.4248], ["N", 0.5, 0.5, 0.4248], ["N", 0.6667, 0.8333, 0.4248], ["N", 0.5, 0.0, 0.4248], ["N", 0.6667, 0.3333, 0.4248], ["N", 0.8333, 0.6667, 0.4248], ["N", 0.8333, 0.1667, 0.4248], ["Ga", 0.0, 0.5, 0.3825], ["Ga", 0.1667, 0.8333, 0.3825], ["Ga", 0.0, 0.0, 0.3825], ["Ga", 0.1667, 0.3333, 0.3825], ["Ga", 0.3333, 0.6667, 0.3825], ["Ga", 0.3333, 0.1667, 0.3825], ["Ga", 0.5, 0.5, 0.3825], ["Ga", 0.6667, 0.8333, 0.3825], ["Ga", 0.5, 0.0, 0.3825], ["Ga", 0.6667, 0.3333, 0.3825], ["Ga", 0.8333, 0.6667, 0.3825], ["Ga", 0.8333, 0.1667, 0.3825], ["N", 0.1667, 0.6667, 0.3686], ["N", 0.3333, 1.0, 0.3686], ["N", 0.1667, 0.1667, 0.3686], ["N", 0.3333, 0.5, 0.3686], ["N", 0.5, 0.8333, 0.3686], ["N", 0.5, 0.3333, 0.3686], ["N", 0.6667, 0.6667, 0.3686], ["N", 0.8333, 1.0, 0.3686], ["N", 0.6667, 0.1667, 0.3686], ["N", 0.8333, 0.5, 0.3686], ["N", 0.0, 0.8333, 0.3686], ["N", 1.0, 0.3333, 0.3686], ["H", 0.3333, 1.0, 0.3465], ["H", 0.1667, 0.1667, 0.3465], ["H", 0.3333, 0.5, 0.3465], ["H", 0.5, 0.8333, 0.3465], ["H", 0.6667, 0.6667, 0.3465], ["H", 0.6667, 0.1667, 0.3465], ["H", 0.8333, 0.5, 0.3465], ["H", 0.0, 0.8333, 0.3465], ["H", 1.0, 0.3333, 0.3465], ["Ga", 0.0011, 0.5004, 0.9989], ["Ga", 0.1681, 0.8333, 0.0007], ["Ga", 0.0009, 0.0016, 0.0006], ["Ga", 0.1675, 0.3349, 0.9994], ["Ga", 0.3357, 0.6679, 0.9996], ["Ga", 0.3333, 0.1674, 0.0009], ["Ga", 0.4995, 0.5, 0.9999], ["Ga", 0.6691, 0.8375, 0.0007], ["Ga", 0.5039, 0.0031, 0.0], ["Ga", 0.6664, 0.3335, 0.0005], ["Ga", 0.8303, 0.6674, 1.0], ["Ga", 0.8368, 0.1691, 0.0003], ["N", 0.1678, 0.666, 0.0142], ["N", 0.3354, 0.0011, 0.0136], ["N", 0.1674, 0.1685, 0.0138], ["N", 0.3345, 0.5007, 0.0139], ["N", 0.5008, 0.8351, 0.0136], ["N", 0.5013, 0.3353, 0.0143], ["N", 0.6645, 0.6677, 0.0139], ["N", 0.8355, 0.0036, 0.0148], ["N", 0.6711, 0.17, 0.0142], ["N", 0.8343, 0.5018, 0.0129], ["N", 0.9997, 0.8331, 0.0132], ["N", 0.0015, 0.3351, 0.0139], ["Ga", 0.1668, 0.666, 0.0561], ["Ga", 0.3339, 0.0001, 0.0561], ["Ga", 0.1667, 0.1674, 0.0561], ["Ga", 0.3335, 0.5001, 0.056], ["Ga", 0.4998, 0.8333, 0.056], ["Ga", 0.5004, 0.3341, 0.0563], ["Ga", 0.666, 0.6666, 0.0561], ["Ga", 0.8336, 0.0008, 0.0565], ["Ga", 0.6677, 0.1672, 0.0563], ["Ga", 0.834, 0.5003, 0.0557], ["Ga", 0.9999, 0.8332, 0.056], ["Ga", 0.0003, 0.3337, 0.056], ["N", 0.0, 0.5, 0.0701], ["N", 0.1667, 0.8333, 0.0701], ["N", 0.0, 0.0, 0.0701], ["N", 0.1667, 0.3333, 0.0701], ["N", 0.3333, 0.6667, 0.0701], ["N", 0.3333, 0.1667, 0.0701], ["N", 0.5, 0.5, 0.0701], ["N", 0.6667, 0.8333, 0.0701], ["N", 0.5, 0.0, 0.0701], ["N", 0.6667, 0.3333, 0.0701], ["N", 0.8333, 0.6667, 0.0701], ["N", 0.8333, 0.1667, 0.0701], ["Ga", 0.0, 0.5, 0.1124], ["Ga", 0.1667, 0.8333, 0.1124], ["Ga", 0.0, 0.0, 0.1124], ["Ga", 0.1667, 0.3333, 0.1124], ["Ga", 0.3333, 0.6667, 0.1124], ["Ga", 0.3333, 0.1667, 0.1124], ["Ga", 0.5, 0.5, 0.1124], ["Ga", 0.6667, 0.8333, 0.1124], ["Ga", 0.5, 0.0, 0.1124], ["Ga", 0.6667, 0.3333, 0.1124], ["Ga", 0.8333, 0.6667, 0.1124], ["Ga", 0.8333, 0.1667, 0.1124], ["N", 0.1667, 0.6667, 0.1263], ["N", 0.3333, 1.0, 0.1263], ["N", 0.1667, 0.1667, 0.1263], ["N", 0.3333, 0.5, 0.1263], ["N", 0.5, 0.8333, 0.1263], ["N", 0.5, 0.3333, 0.1263], ["N", 0.6667, 0.6667, 0.1263], ["N", 0.8333, 1.0, 0.1263], ["N", 0.6667, 0.1667, 0.1263], ["N", 0.8333, 0.5, 0.1263], ["N", 0.0, 0.8333, 0.1263], ["N", 1.0, 0.3333, 0.1263], ["Ga", 0.1667, 0.6667, 0.1687], ["Ga", 0.3333, 1.0, 0.1687], ["Ga", 0.1667, 0.1667, 0.1687], ["Ga", 0.3333, 0.5, 0.1687], ["Ga", 0.5, 0.8333, 0.1687], ["Ga", 0.5, 0.3333, 0.1687], ["Ga", 0.6667, 0.6667, 0.1687], ["Ga", 0.8333, 1.0, 0.1687], ["Ga", 0.6667, 0.1667, 0.1687], ["Ga", 0.8333, 0.5, 0.1687], ["Ga", 0.0, 0.8333, 0.1687], ["Ga", 1.0, 0.3333, 0.1687], ["N", 0.0, 0.5, 0.1825], ["N", 0.1667, 0.8333, 0.1825], ["N", 0.0, 0.0, 0.1825], ["N", 0.1667, 0.3333, 0.1825], ["N", 0.3333, 0.6667, 0.1825], ["N", 0.3333, 0.1667, 0.1825], ["N", 0.5, 0.5, 0.1825], ["N", 0.6667, 0.8333, 0.1825], ["N", 0.5, 0.0, 0.1825], ["N", 0.6667, 0.3333, 0.1825], ["N", 0.8333, 0.6667, 0.1825], ["N", 0.8333, 0.1667, 0.1825], ["Ga", 0.0, 0.5, 0.2249], ["Ga", 0.1667, 0.8333, 0.2249], ["Ga", 0.0, 0.0, 0.2249], ["Ga", 0.1667, 0.3333, 0.2249], ["Ga", 0.3333, 0.6667, 0.2249], ["Ga", 0.3333, 0.1667, 0.2249], ["Ga", 0.5, 0.5, 0.2249], ["Ga", 0.6667, 0.8333, 0.2249], ["Ga", 0.5, 0.0, 0.2249], ["Ga", 0.6667, 0.3333, 0.2249], ["Ga", 0.8333, 0.6667, 0.2249], ["Ga", 0.8333, 0.1667, 0.2249], ["N", 0.1667, 0.6667, 0.2387], ["N", 0.3333, 1.0, 0.2387], ["N", 0.1667, 0.1667, 0.2387], ["N", 0.3333, 0.5, 0.2387], ["N", 0.5, 0.8333, 0.2387], ["N", 0.5, 0.3333, 0.2387], ["N", 0.6667, 0.6667, 0.2387], ["N", 0.8333, 1.0, 0.2387], ["N", 0.6667, 0.1667, 0.2387], ["N", 0.8333, 0.5, 0.2387], ["N", 0.0, 0.8333, 0.2387], ["N", 1.0, 0.3333, 0.2387], ["H", 0.3333, 1.0, 0.2608], ["H", 0.1667, 0.1667, 0.2608], ["H", 0.3333, 0.5, 0.2608], ["H", 0.5, 0.8333, 0.2608], ["H", 0.6667, 0.6667, 0.2608], ["H", 0.6667, 0.1667, 0.2608], ["H", 0.8333, 0.5, 0.2608], ["H", 0.0, 0.8333, 0.2608], ["H", 1.0, 0.3333, 0.2608], ["O", 0.3349, 0.3288, 0.9119], ["O", 0.7174, 0.2047, 0.8254], ["O", 0.1682, 0.7888, 0.6456], ["Ti", 0.1625, 0.6561, 0.6673], ["Ta", 0.1717, 0.1475, 0.8928], ["Ti", 0.4657, 0.3952, 0.8743], ["N", 0.278, 0.4113, 0.804], ["N", 0.506, 0.5566, 0.7017], ["Ta", 0.1959, 0.724, 0.7308], ["O", 0.4894, 0.9657, 0.6462], ["N", 0.4392, 0.8576, 0.8894], ["N", 0.5076, 0.2888, 0.8043], ["Ta", 0.3467, 0.0553, 0.7262], ["Ta", 0.8371, 0.6788, 0.7861], ["N", 0.2007, 0.7689, 0.849], ["N", 0.618, 0.3563, 0.8636], ["O", 0.326, 0.6359, 0.6473], ["Ti", 0.4808, 0.5354, 0.8052], ["O", 0.4394, 0.949, 0.745], ["N", 0.1747, 0.4955, 0.9114], ["O", 0.4843, 0.4836, 0.9587], ["O", 0.1076, 0.3828, 0.8623], ["O", 0.7776, 0.8307, 0.6989], ["N", 0.0405, 0.5302, 0.7455], ["Ta", 0.297, 0.9003, 0.8788], ["O", 0.9978, 0.1627, 0.6908], ["O", 0.2226, 0.0144, 0.9005], ["Ta", 0.1155, 0.564, 0.8665], ["Ta", 0.9962, 0.3159, 0.6736], ["Ta", 0.4877, 0.848, 0.7725], ["O", 0.7942, 0.6513, 0.6476], ["O", 0.9935, 0.0124, 0.6496], ["O", 0.177, 0.4857, 0.6894], ["O", 0.6432, 0.3157, 0.9603], ["N", 0.0176, 0.4977, 0.9575], ["O", 0.8533, 0.1776, 0.9586], ["Ta", 0.3274, 0.498, 0.9367], ["Ti", 0.5905, 0.3557, 0.7692], ["Ta", 0.6545, 0.5123, 0.6686], ["N", 0.2764, 0.6826, 0.7682], ["O", 0.4696, 0.0883, 0.6961], ["O", 0.9866, 0.0067, 0.9612], ["Ti", 0.7683, 0.4379, 0.8921], ["O", 0.0333, 0.7273, 0.795], ["Ta", 0.0158, 0.3414, 0.9329], ["N", 0.9847, 0.318, 0.7857], ["O", 0.5352, 0.663, 0.9124], ["N", 0.0466, 0.6535, 0.6994], ["O", 0.8419, 0.6266, 0.9033], ["O", 0.5228, 0.4933, 0.7628], ["N", 0.4295, 0.2418, 0.7422], ["O", 0.1728, 0.8095, 0.9614], ["O", 0.5241, 0.1831, 0.9157], ["Ti", 0.8142, 0.9741, 0.6727], ["O", 0.2016, 0.0408, 0.7022], ["O", 0.3449, 0.1819, 0.9614], ["O", 0.489, 0.4993, 0.645], ["Ti", 0.6511, 0.1562, 0.9355], ["O", 0.9378, 0.1382, 0.8254], ["O", 0.238, 0.4059, 0.7434], ["O", 0.5567, 0.7823, 0.7401], ["O", 0.0249, 0.4896, 0.6468], ["O", 0.6008, 0.4583, 0.9107], ["Ti", 0.8461, 0.9956, 0.941], ["O", 0.1707, 0.3322, 0.6469], ["Ta", 0.1987, 0.7316, 0.8065], ["O", 0.8227, 0.3266, 0.9141], ["Ti", 0.1473, 0.4757, 0.7656], ["Ta", 0.3407, 0.4877, 0.6723], ["O", 0.2915, 0.2412, 0.8616], ["O", 0.8624, 0.1869, 0.6465], ["O", 0.7014, 0.8655, 0.6452], ["O", 0.544, 0.031, 0.9613], ["Ti", 0.6624, 0.7174, 0.7259], ["Ti", 0.8997, 0.5049, 0.7183], ["O", 0.7009, 0.0267, 0.9148], ["O", 0.5013, 0.7002, 0.7978], ["O", 0.7982, 0.8485, 0.912], ["O", 0.699, 0.8668, 0.9616], ["Ta", 0.7168, 0.6567, 0.9256], ["O", 0.6833, 0.9961, 0.7824], ["N", 0.2969, 0.3137, 0.6922], ["O", 0.9282, 0.4981, 0.8681], ["O", 0.6833, 0.5842, 0.8093], ["O", 0.1556, 0.7142, 0.9012], ["O", 0.6969, 0.8867, 0.8589], ["O", 0.1852, 0.8768, 0.7437], ["O", 0.393, 0.8878, 0.8039], ["Ta", 0.5543, 0.2127, 0.8351], ["O", 0.6805, 0.0065, 0.6908], ["O", 0.7886, 0.5149, 0.7636], ["N", 0.3311, 0.655, 0.9579], ["O", 0.7948, 0.7597, 0.7557], ["O", 0.4816, 0.5195, 0.8499], ["Ta", 0.1712, 0.6646, 0.941], ["O", 0.6915, 0.249, 0.7648], ["Ti", 0.5018, 0.9502, 0.6832], ["Ta", 0.8778, 0.9648, 0.841], ["Ta", 0.3871, 0.3919, 0.7292], ["O", 0.0253, 0.1761, 0.9133], ["O", 0.6458, 0.3636, 0.6487], ["Ta", 0.1054, 0.3483, 0.821], ["O", 0.7347, 0.5153, 0.7047], ["O", 0.3232, 0.7777, 0.6974], ["O", 0.793, 0.658, 0.9607], ["O", 0.2851, 0.1415, 0.646], ["O", 0.889, 0.8536, 0.8139], ["O", 0.0217, 0.0156, 0.8675], ["O", 0.4039, 0.0541, 0.8537], ["Ta", 0.6019, 0.8518, 0.8952], ["Ta", 0.7846, 0.1912, 0.7884], ["N", 0.1325, 0.5449, 0.8219], ["Ti", 0.1665, 0.1333, 0.6727], ["Ti", 0.4858, 0.2974, 0.9398], ["N", 0.1707, 0.3563, 0.9582], ["O", 0.8843, 0.3527, 0.6988]]}, "definitions": "The barrier for holes is the channel's valence edge less the insulator's, and that for electrons is the insulator's conduction edge less the channel's. By our own rule, the glass's valence edge passes over one filled level for every 20 anions, which in oxides usually puts it 0.2 to 0.7 eV under the highest, and with nitrogen can put it further. Its conduction edge passes over up to as many empty levels that are spread over fewer than ten atoms.", "run_times": ["r²SCAN and HSE06 on the channel's crystal (4 atoms): 11 s on 16 vCPUs (Intel Xeon).", "melt, quench and vibrations of the glass with PET-MAD, 6 runs (102 atoms): 1,870 to 2,064 s each on 4 vCPUs (AMD EPYC).", "r²SCAN relaxation of the glass in the DFT code, 6 runs (102 atoms): 342 to 1,065 s each on 16 vCPUs (Intel Xeon).", "levels of the glass in the DFT code, once with HSE06 and twice with dielectric-dependent PBE0, 6 runs (102 atoms): 423 to 748 s each on 16 vCPUs (Intel Xeon).", "melt and quench of the insulator on the channel with PET-MAD, 10 runs (284 atoms): 1,243 to 2,596 s each on 16 vCPUs (AMD EPYC).", "r²SCAN relaxation of the stack in the DFT code, 10 runs (374 atoms): 586 to 868 s each on 16 vCPUs (Intel Xeon)."]}